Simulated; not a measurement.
{"formula": "ScCrPoO6", "space_group": "P-31c", "property": "Bader charges", "method": {"name": "r²SCAN, with Bader's analysis of the density", "program": "our DFT code", "known_error": "In our tests on over 100 crystals, our DFT code's and VASP's mean charges of an element differed by 0.01 e in the median, and by about 0.3 e at most, in perchlorates, where our DFT code's match a calculation with all the electrons."}, "notes": ["A Bader charge is not an oxidation state: in a salt it's usually smaller, and in an alloy it also counts how the atoms share the space.", "Our own script averages the atoms' charges, and gives any maximum of the density on a bond between two like atoms of a non-metal or metalloid to those atoms.", "The values leave out spin–orbit coupling.", "The remaining notes are on the crystal's structure and ground state.", "Nearly all the compounds of Po from which the hull is built are copies of like elements' compounds, so a missing competing phase is likelier than usual.", "Without spin–orbit coupling, the gap in r²SCAN of a compound of Pb, Bi or Po can be far wider than the real one, as it is in PbTe and Bi₂Te₃.", "r²SCAN can choose the wrong magnetic order, or give one to a crystal that really has none."], "caution": "The crystal's structure or ground state is in some doubt; see the notes after the results.", "values": {"mean_charges_e": {"Sc": 2.18, "Cr": 1.97, "Po": 2.81, "O": -1.16}, "mean_basin_volumes_Å3": {"Sc": 8.8, "Cr": 7.0, "Po": 12.8, "O": 12.9}}, "structure": {"cell": {"a": 5.203, "c": 9.029}, "sites": [["Sc", "2b", 0, 0, 0], ["Cr", "2c", "1/3", "2/3", 0.25], ["Po", "2d", "2/3", "1/3", 0.25], ["O", "12i", -0.0236, 0.3319, 0.6313]], "relaxed_in": "r²SCAN", "starting_structure": "a guess, made by putting other elements into another crystal's structure, with its cell estimated from like compounds, by learned potentials and a fit to DFT's volumes"}, "ground_state": {"method": "r²SCAN", "program": "our DFT code", "energy_above_hull_meV_per_atom": 150, "magnetic_order": "antiferromagnetic"}, "notes_on_the_results": {"notes": ["The remaining notes are on the crystal's structure and ground state.", "A non-collinear magnetic order, of which none was calculated, is likely to be lower.", "In its magnetic order, a distortion shifts atoms by up to 0.01 Å, which is averaged out in the structure that is given.", "The ground state's band edges weren't searched for again with spin–orbit coupling, so its gap with that may be too wide."]}, "run_times": {"this_property": ["Our DFT code, r²SCAN single point with Bader charges (36 atoms, 90 k-points, spin-polarised): 23 s on 16 vCPUs (AMD EPYC)."]}}